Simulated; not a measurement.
{"material": "amorphous Ge₂₈Se₃₈S₃₄", "family": "selector and phase-change alloys", "design": {"base": "Ge", "second": "Se", "second_percent": 38, "third": "S", "third_percent": 34, "fourth": null, "fourth_percent": 0}, "nominal_atomic_percent": {"Ge": 28.0, "S": 34.0, "Se": 38.0}, "method": "One cell of this glass, which learned potentials quenched from the melt and DFT then relaxed. One cell's values scatter about the glass's. The melts were cooled under a load, which was chosen to bring six trial glasses near their measured densities. So fast a quench leaves more disorder than a real glass has, and the composition may really crystallise or unmix. VASP then calculated the cells in r²SCAN+rVV10 at one k-point, without spin. A cell counts as relaxed if no force is over 0.15 eV/Å. A learned potential proposes how the ions follow a strain or a field, and directions in which it slides are pinned. That can leave one cell's modulus a fifth too high. The moduli are Voigt's averages, an upper bound. Neighbours are counted within 0.4 Å of the sum of their covalent radii but not across four-membered rings, and their means are over the atoms. The mean bond length averages each kind of bond's median. The formation energy is from the elements' crystals and molecules, whose runs had their own cutoff and k-meshes, with no correction. The electrons' responses are plain r²SCAN's. The spectrum is of independent electrons on a finer mesh, with the empty bands raised by HSE06's shift. Tauc's line is fitted where α is 100,000 to 400,000 per cm. The index is at 1550 nm, from that spectrum alone. The index leaves out the defects' absorption, below the Tauc gap or under 0.25 eV in r²SCAN. A nearly gapless cell's index can be a fifth from the others'.", "check_against_measurements": {"summary": "Against measurements on chalcogenide films and glasses, this method's mean error, and its root-mean-square error in a change, were: density 3% low and 4% (32 cases, and 1 with no value); Young's modulus 14% low and 20% (32 cases); index 7% high and 11% (18 cases); dielectric constant κ 4% high and 24% (8 cases, and 2 with no value); Tauc gap 22% low and 29% (27 cases). Over amorphous materials of all sorts, they were 1% high and 2% for 50 bond lengths, and 1% high and 13% for 53 coordination numbers. Between like materials the Tauc gap did no better than predicting no change. There were too few cases to judge dielectric constant κ. No formation energy or thermal conductivity was compared.", "properties": {"density": {"bar": "met", "least_change_taken_as_resolved": "10%"}, "Young's modulus": {"bar": "missed, with an error in a change of 20%, against a bar of 13% and 44% for predicting no change", "least_change_taken_as_resolved": "22%"}, "refractive index": {"bar": "missed, with an error in a change of 11%, against a bar of 3.5% and 22% for predicting no change", "least_change_taken_as_resolved": "13%"}, "mean bond length": {"bar": "missed, with an error in a change of 2.7% among films, against a bar of 2% and 22% for predicting no change", "least_change_taken_as_resolved": "4%"}, "mean coordination number": {"bar": "missed, with an error in a change of 13% (15% among films), against a bar of 10% and 69% for predicting no change", "least_change_taken_as_resolved": "17%"}}, "failed": {"Tauc gap, between like materials": "an error in a change of 29%, against a bar of 9% and 24% for predicting no change"}}, "atoms_in_the_cell": {"Ge": 28, "S": 34, "Se": 38}, "density_g_per_cm3": 3.469, "youngs_modulus_gpa": 16.277, "mean_coordination": 2.56, "mean_bond_length_angstrom": 2.301, "formation_energy_ev_per_atom": -0.2, "static_dielectric_constant": 7.19, "refractive_index": 2.277, "tauc_gap_ev": 1.663, "bulk_modulus_gpa": 12.816, "shear_modulus_gpa": 6.317, "electronic_dielectric_constant": 5.22, "hse06_gap_between_levels_at_gamma_ev": 1.035, "failures": [], "structure_from_the_learned_potential": {"cubic_cell_side_angstrom": 14.253, "positions_angstrom": {"Ge": [[1.525, 6.941, 7.489], [14.147, 5.145, 14.082], [4.935, 10.204, 9.798], [3.401, 4.893, 0.251], [5.202, 7.484, 2.469], [4.569, 2.115, 9.404], [13.114, 9.166, 7.326], [0.526, 11.027, 13.843], [2.608, 9.958, 2.451], [10.074, 12.435, 2.351], [8.982, 9.761, 14.143], [12.644, 0.301, 9.458], [3.413, 1.422, 0.338], [8.457, 10.538, 10.588], [7.388, 1.601, 11.812], [9.216, 4.575, 5.965], [8.118, 6.541, 0.566], [10.785, 1.921, 7.596], [3.436, 13.465, 3.109], [3.491, 0.96, 6.27], [1.998, 10.262, 8.368], [1.971, 3.448, 11.742], [9.673, 0.621, 13.31], [6.554, 8.202, 12.15], [13.883, 12.724, 11.513], [13.919, 8.216, 1.452], [7.529, 5.18, 3.675], [7.868, 3.388, 8.911]], "S": [[9.846, 7.697, 14.026], [12.328, 8.04, 9.123], [0.193, 13.226, 13.611], [1.34, 8.237, 2.951], [0.524, 14.157, 10.021], [5.714, 3.804, 8.533], [3.362, 6.307, 6.649], [0.189, 7.986, 6.023], [3.382, 5.051, 12.277], [11.765, 13.114, 10.912], [11.329, 2.077, 12.882], [13.242, 10.32, 1.015], [9.508, 10.315, 2.008], [8.283, 3.493, 11.08], [4.75, 14.153, 4.783], [1.464, 4.294, 1.18], [8.824, 14.213, 11.32], [8.064, 8.355, 10.496], [4.588, 0.304, 8.12], [7.603, 3.372, 5.017], [1.714, 8.288, 9.317], [9.113, 6.391, 4.706], [1.498, 3.393, 5.055], [7.392, 7.863, 2.211], [7.762, 1.555, 14.018], [5.222, 1.312, 11.403], [3.407, 10.206, 6.604], [3.156, 11.546, 9.785], [8.583, 1.54, 7.859], [4.643, 9.494, 3.27], [7.287, 11.879, 4.288], [6.501, 11.662, 10.481], [2.013, 1.541, 12.865], [6.987, 12.058, 6.298]], "Se": [[1.882, 11.783, 3.78], [12.018, 12.491, 3.766], [9.973, 11.003, 12.394], [6.652, 9.903, 13.784], [0.052, 10.41, 11.589], [9.72, 11.151, 8.658], [8.411, 4.446, 1.589], [4.949, 9.043, 7.63], [13.985, 4.213, 11.902], [11.882, 2.539, 9.611], [1.264, 0.08, 6.053], [3.411, 3.396, 6.167], [12.472, 10.225, 4.048], [8.373, 13.66, 3.509], [8.835, 5.379, 8.156], [5.268, 12.92, 1.683], [14.151, 11.245, 7.894], [11.002, 13.483, 0.456], [3.875, 7.195, 0.554], [12.31, 7.026, 2.563], [11.265, 3.392, 5.806], [5.226, 5.693, 3.981], [0.28, 7.402, 13.568], [6.771, 6.004, 12.974], [12.215, 2.349, 0.626], [0.225, 2.188, 6.351], [4.403, 8.411, 11.284], [11.884, 14.096, 7.245], [4.44, 13.654, 13.888], [0.194, 5.155, 8.416], [2.049, 0.89, 2.2], [4.922, 3.194, 0.875], [12.284, 6.053, 8.198], [8.003, 10.339, 7.25], [2.756, 10.447, 0.128], [2.351, 3.003, 9.443], [12.117, 4.785, 1.048], [11.233, 9.65, 5.956]]}}, "structure_relaxed_by_dft": {"cubic_cell_side_angstrom": 14.312, "positions_angstrom": {"Ge": [[1.599, 7.236, 7.792], [14.186, 5.101, 14.143], [4.798, 10.193, 10.006], [3.441, 4.929, 0.197], [5.158, 7.547, 2.42], [4.667, 2.173, 9.454], [13.211, 9.252, 7.327], [0.454, 11.123, 13.937], [2.519, 9.996, 2.448], [10.088, 12.412, 2.362], [9.002, 9.777, 14.179], [12.646, 0.346, 9.504], [3.505, 1.456, 0.314], [8.459, 10.423, 10.599], [7.447, 1.618, 11.89], [9.253, 4.658, 6.017], [8.123, 6.578, 0.618], [10.85, 2.006, 7.613], [3.421, 13.498, 3.099], [3.561, 0.914, 6.289], [1.896, 10.545, 8.479], [2.008, 3.427, 11.789], [9.731, 0.594, 13.38], [6.562, 8.159, 12.252], [13.856, 12.855, 11.611], [13.854, 8.195, 1.436], [7.507, 5.234, 3.738], [7.968, 3.448, 8.996]], "S": [[9.826, 7.693, 14.022], [12.459, 8.062, 9.106], [0.084, 13.334, 13.724], [1.251, 8.269, 2.922], [0.465, 14.274, 10.112], [5.809, 3.895, 8.634], [3.807, 6.95, 7.334], [0.444, 8.134, 6.126], [3.415, 5.06, 12.274], [11.752, 13.161, 10.901], [11.441, 1.962, 12.873], [13.21, 10.324, 0.97], [9.613, 10.265, 1.972], [8.371, 3.513, 11.168], [4.751, 14.034, 4.847], [1.53, 4.264, 1.127], [8.826, 14.245, 11.399], [8.028, 8.244, 10.556], [4.764, 0.391, 8.114], [7.612, 3.445, 5.108], [1.652, 8.607, 9.544], [9.056, 6.496, 4.774], [1.563, 3.404, 5.018], [7.356, 7.947, 2.213], [7.853, 1.613, 14.096], [5.287, 1.288, 11.428], [3.196, 10.339, 6.595], [3.198, 11.733, 9.849], [8.637, 1.624, 7.88], [4.561, 9.523, 3.29], [7.243, 11.721, 4.23], [6.493, 11.574, 10.334], [2.105, 1.499, 12.883], [6.945, 11.763, 6.23]], "Se": [[1.791, 11.856, 3.741], [12.027, 12.506, 3.77], [9.934, 11.018, 12.393], [6.648, 9.934, 13.802], [0.017, 10.548, 11.663], [9.701, 10.992, 8.641], [8.47, 4.51, 1.686], [4.692, 9.028, 7.471], [14.071, 4.147, 11.952], [11.955, 2.62, 9.621], [1.311, 0.136, 6.074], [3.518, 3.309, 6.062], [12.47, 10.202, 3.962], [8.327, 13.545, 3.512], [8.986, 5.426, 8.246], [5.272, 12.956, 1.693], [14.112, 11.422, 7.9], [10.99, 13.444, 0.443], [3.818, 7.253, 0.521], [12.264, 7.089, 2.585], [11.303, 3.476, 5.801], [5.188, 5.728, 3.92], [0.194, 7.372, 13.61], [6.739, 5.972, 13.117], [12.462, 2.194, 0.512], [0.276, 2.255, 6.34], [4.361, 8.34, 11.367], [11.91, 14.213, 7.277], [4.55, 13.75, 13.943], [0.472, 5.302, 8.567], [2.19, 1.002, 2.247], [5.024, 3.254, 0.755], [12.592, 6.112, 8.113], [8.124, 10.097, 7.147], [2.693, 10.566, 0.142], [2.427, 3.011, 9.481], [12.253, 4.516, 1.088], [11.35, 9.563, 5.925]]}}, "run_times": ["melt and quench on a learned NEP in LAMMPS, and an anneal on PET-MAD-S 1.6, 6 runs (100 atoms): 1,090 to 1,375 s each on 4 vCPUs (AMD EPYC).", "r²SCAN+rVV10 relaxation in VASP, 6 runs (100 atoms): 460 to 8,746 s each on 16 vCPUs (AMD EPYC, Intel Xeon).", "r²SCAN response to a field in VASP, 4 runs (100 atoms): 1,530 to 2,996 s each on 16 vCPUs (AMD EPYC, Intel Xeon).", "r²SCAN+rVV10 force constants in VASP, 4 runs (100 atoms): 611 to 1,040 s each on 16 vCPUs (AMD EPYC, Intel Xeon).", "r²SCAN+rVV10 elastic constants in VASP, 6 runs (100 atoms): 942 to 2,350 s each on 16 vCPUs (AMD EPYC, Intel Xeon).", "HSE06 levels in VASP, 4 runs (100 atoms): 159 to 281 s each on 16 vCPUs (AMD EPYC, Intel Xeon).", "r²SCAN optical spectrum in VASP, 4 runs (100 atoms): 774 to 1,112 s each on 16 vCPUs (AMD EPYC)."]}